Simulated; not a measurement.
{"formula": "SrZn11", "space_group": "I4_1/amd", "property": "plasma frequency and Fermi velocity", "method": {"name": "r²SCAN", "program": "The DFT code and BoltzTraP2 26.3.1", "known_error": "In our tests on 28 metals, its plasma frequencies missed the measured ones by 13% in the median and were mostly too high, most of all in the magnets Fe and FeSn, at 1.7 and 2.6 times the measured."}, "notes": ["BoltzTraP2 interpolated the bands from 943 irreducible k-points. The sums over the Fermi surface are at 300 K, without spin–orbit coupling. The plasma frequency is Drude's, unscreened. All electrons are taken to have one mean free path λ, which isn't calculated. Correlations that make electrons heavier are left out."], "structure": {"origin_choice": 2, "cell": {"a": 10.594, "c": 6.801}, "sites": [["Sr", "4a", 0, 0.75, 0.125], ["Zn", "4b", 0, 0.25, 0.375], ["Zn", "8d", 0, 0, 0.5], ["Zn", "32i", 0.1231, 0.0431, 0.1817]], "relaxed_in": "r²SCAN", "starting_structure": "a measured one from the Crystallography Open Database"}, "values": {"plasma_frequency_eV": 4.18, "rms_fermi_velocity_1e5_m_per_s": 8.1, "resistivity_times_mean_free_path_1e-16_ohm_m2": 24.4, "lowest_plasma_frequency_eV": 3.84, "highest_plasma_frequency_eV": 4.33, "resistivity_times_mean_free_path_along_best_axis_1e-16_ohm_m2": 23.1, "resistivity_times_mean_free_path_along_worst_axis_1e-16_ohm_m2": 27.4}, "ground_state": {"method": "r²SCAN", "program": "dft", "energy_above_hull_meV_per_atom": 16, "magnetic_order": "none"}, "notes_on_the_results": {"notes": ["The plasma frequency is 4.33 eV in the ab plane and 3.84 along c, with a root mean square of 4.18.", "The resistivity times λ is 23.1 × 10⁻¹⁶ Ω m² in the ab plane and 27.4 along c, with a harmonic mean of 24.4."]}, "run_times": {"this_property": ["r²SCAN single point with band energies, 9 runs (24 atoms, 160 k-points): from 16 s (bands at 36 k-points) to 1.7 min (bands at 943 k-points) on 16 vCPUs (AMD EPYC), summing to 7.7 min.", "BoltzTraP2, band interpolation and Boltzmann transport, 5 runs (24 atoms, 7 bands): from 6 s (36 irreducible k-points) to 12 s (943 irreducible k-points) on 4 vCPUs (AMD EPYC), summing to 45 s.", "Together these used 2.1 vCPU-hours."]}}